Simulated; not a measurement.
{"formula": "Ba2PuTaO6", "space_group": "C2/m", "property": "magnetic ground state among collinear orders", "method": {"name": "r²SCAN", "program": "dft", "known_error": "On compounds of Ce, Yb and the actinides in our tests, it told rightly whether a magnet has a net moment or is an antiferromagnet in 29 of 41, and gave moments to 30 of 43 that have no magnetic order."}, "notes": ["The moments are spins alone, and a site's is that within a sphere whose radius is about 0.4 of its atom's shortest bond.", "The values with spin–orbit coupling rest on a further run, with no atom moved and the spins started along c. All the others leave it out. A small change in an actinide's spin doesn't show that the coupling matters little.", "A partly filled 5f shell has several states in r²SCAN, and a calculation can end in one that is up to 0.1 eV per atom above the lowest, with another gap and another ranking of the magnetic orders.", "The moments on plutonium are the spins alone, without the orbital moment, which opposes the spin and is usually as large or larger. The real moments on plutonium, and their order, may be quite different, or they may vanish. With five 5f electrons plutonium's real moment is about 1 μB at most, and with six it is zero, so a larger spin here doesn't mean a larger real moment.", "r²SCAN puts the filled 5f levels of plutonium too high and the empty ones too low, so the real gap may be much wider than r²SCAN's, as it was by 1.5 to 2 eV in our tests of three dioxides.", "With spin–orbit coupling a gap in r²SCAN is usually too narrow, so it needn't be nearer the real one than the gap without."], "caution": "Some of these results are doubtful; see the notes after them.", "values": {"magnetic_order": "antiferromagnetic", "kind_of_order_is_decided_in_this_method": true, "net_moment_μB_per_formula_unit": 0.0, "site_moments_μB": {"Pu": [4.31, -4.31]}, "with_spin_orbit": {"sizes_of_spin_moments_μB": {"Pu": 4.14}}, "without_it_on_the_same_k_points": {"sizes_of_spin_moments_μB": {"Pu": 4.31}}, "list_of_orders": [{"order": "the ground state's order (spins opposed in 2/3 of the Pu–Pu pairs at 6.02 Å, half at 6.08 Å and none at 6.14 Å)", "energy_meV_per_magnetic_atom": -5.8}, {"order": "spins opposed in 2/3 of the Pu–Pu pairs at 6.02 Å, half at 6.08 Å and all at 6.14 Å", "energy_meV_per_magnetic_atom": -2.3}, {"order": "spins opposed in 2/3 of the Pu–Pu pairs at 6.02 Å, half at 6.08 Å and half at 6.14 Å", "energy_meV_per_magnetic_atom": -1.3}, {"order": "spins opposed in 2/3 of the Pu–Pu pairs at 6.02 Å, none at 6.08 Å and all at 6.14 Å", "energy_meV_per_magnetic_atom": -0.7}, {"order": "parallel spins", "energy_meV_per_magnetic_atom": 0}]}, "structure": {"cell": {"a": 10.438, "b": 6.041, "c": 6.115, "beta": 125.36}, "sites": [["Ba", "4i", 0.2482, 0, 0.7446], ["Pu", "2a", 0, 0, 0], ["Ta", "2d", 0, 0.5, 0.5], ["O", "4i", 0.2691, 0, 0.2105], ["O", "8j", 0.0319, 0.2665, 0.3036]], "relaxed_in": "r²SCAN", "starting_structure": "a calculated one from the Open Quantum Materials Database"}, "ground_state": {"method": "r²SCAN", "program": "dft", "energy_above_hull_meV_per_atom": 0}, "notes_on_the_results": {"notes": ["By their coarse meshes of k-points, the list's energies can be several meV off.", "Spins are opposed in 2/3 of the Pu–Pu pairs at 6.03 Å and in half at 6.07 Å. The spins form alternating (110) layers, 4.9 Å apart. With its spins parallel, the net moment is 5.00 μB per formula unit, which counts the spin outside the spheres too.", "This is the lowest state found from seven collinear starts. The list's distances and energies, per Pu, are from rougher runs with fewer k-points, on the structure to which parallel spins first relaxed. With the two compared states relaxed and with the full k-points, this state lies 0.6 meV per Pu below parallel spins. The list leaves out further states, from −0.6 up.", "Parallel spins gain 12.6 meV per Pu by a distortion that changes the crystal's symmetry, to which an opposed order led, and the comparison allows for that. Much of that gain may come from another filling of the f orbitals, and not from the atoms' moves.", "In its magnetic order, a distortion strains the crystal by up to 0.4%, which is averaged out in the structure that is given. Before that averaging, Pu has 6 O (2 at 2.31, 2 at 2.32 and 2 at 2.35 Å)."]}}